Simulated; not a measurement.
{"step": "CN* → C* + N*", "face": "MnP-type RhSi(011)", "about": "Part of a network of reactions for the thermal atomic layer deposition of RhSi on itself. The slab was cut from the crystal at rev-vdW-DF2's lattice (a = 5.570, b = 3.107, c = 6.393 Å), and is 7.0 Å thick, with its lowest 50% of atoms held and Si outermost. In rev-vdW-DF2 it had the lowest surface energy of 38 endings of 9 low-index faces that aren't polar, each in its smallest cell, at chemical potentials midway between those of the film's equilibria with its two neighbouring solids. In rev-vdW-DF2's tests of this slab with Cl, CO and an adatom, a finer k-mesh than the energies' moved an energy of adsorption by up to 0.02 eV (1.2%), and more held layers by 0.05 eV (3.8%), where the percentages are of those energies' mean size. The film is taken to be this form of the crystal, though it may grow in another, or be amorphous.", "method": "Plane-wave PAW DFT in our DFT code. rev-vdW-DF2 made the structures and vibrations, from starts that learned potentials proposed, and r²SCAN+rVV10, optB88-vdW and RPBE are single points on those structures. optB88-vdW is close kin to rev-vdW-DF2, so their agreement shows little, and RPBE has no dispersion, so it binds large fragments too weakly. A star marks what is adsorbed. Each fragment is alone in its cell on a clean face, where a film that grows is crowded and rough. Energies are electronic, with no zero-point energy unless they say so. The slab is Rh48Si48, with its lowest 48 atoms held, in a cell of 1.58 nm² by 22.5 Å, with a dipole correction. Its k-mesh is 2×2 shifted for structures and 2×2 shifted for energies, which are extrapolated from a Gaussian smearing of 0.2 eV. Each energy had a search for lower electronic states. rev-vdW-DF2's also tested for a magnet, and the other methods have spin only where it found one. Wavenumbers are with the slab held still, so by the reduced mass the stretch of a bond to one of its atoms is too low, by up to about half where that atom is much the lighter. Reactants and products are each at their lowest found, and apart, from runs that aren't among those timed here. Atoms count as bonded within 1.22 times the sum of their covalent radii plus 0.1 Å, and hollows of different stacking aren't told apart.", "search": "The learned potential PET-MAD began 18 scans and 40 guesses with the bonds half made, and refined the lowest, which it also tried at 24 other places. Another learned potential climbed from 32 copies of the lowest tops. DFT tried 4 of the lowest paths, and a lower one may exist. Moves between sites and conformers are taken to be faster than the step. One calculator jumped between all these structures, which is the likely cause of any warning on its trajectory's energy.", "known_errors": ["Against 15 barriers of small molecules on Ru, Rh, Ir and NiAl, derived from measurements (three are those of functionals that match molecular beams, one of them RPBE), the mean absolute error was 0.41 eV (46% of the mean size) in rev-vdW-DF2, 0.50 (55%) in r²SCAN+rVV10, 0.35 (39%) in optB88-vdW and 0.16 (18%) in RPBE. On average rev-vdW-DF2 put the 7 from the gas 0.56 eV (77%) too low, the 5 splittings on the surface 0.29 eV (31%) too low and the 3 recombinations 0.28 eV (22%) too high. In rev-vdW-DF2, 29 differences between them of over 0.2 eV (0.87 on average) were 58% off, and 86% had the right sign. So rev-vdW-DF2 missed our pass mark (0.2 eV and 25%, with differences under 50% off and 85% right in sign). RPBE met it. Trends between faces are barely tested. No measured case had a halogen, a precursor or a large ligand, or was on Mo or a silicide.", "A random 162 steps were searched again on PET-MAD alone, about three times as hard and from another seed. In rev-vdW-DF2 its top was over 0.1 eV lower (about 14% of a typical barrier) in 24, and that much higher in 11. Only 10 of the lower ones were converged saddles that lead to the products, and those were at most 0.5 eV lower.", "As a test of the program alone, VASP made r²SCAN+rVV10 single points on the same structures for 1099 steps of smaller fragments without spin. Its barriers differed from our DFT code's by a mean 0.004 eV (0.6% of their mean size), and by at most 0.03."], "outcome": "The top is a saddle that was converged on DFT's forces, with a negative curvature along its mode. DFT relaxations from its two sides gave the structures before and after it. Those could stop at 0.05 eV/Å, so either may be a shelf and no true minimum.", "top_above_the_reactants_eV": {"rev-vdW-DF2": 3.24, "r²SCAN+rVV10": 3.52, "optB88-vdW": 3.24, "RPBE": 3.82, "range": "0.58 eV, 17% of their mean size (0.28 eV without RPBE)"}, "reaction_energy_eV": {"rev-vdW-DF2": 1.93, "r²SCAN+rVV10": 2.04, "optB88-vdW": 2.01, "RPBE": 2.25, "range": "0.32 eV, 16% of their mean size (0.11 eV without RPBE)", "signs": "agree"}, "rates": {"about": "By transition-state theory, at kT/h over the highest in free energy of the top and the two sides, with no tunnelling, diffusion or count of equivalent paths. Where two fragments meet, a constant is per site, and is to be multiplied by both coverages. The adsorbate's atoms vibrate harmonically on a rigid slab, with imaginary modes and those under 50 cm⁻¹ raised to that, which understates the entropy of what is loosely bound.", "°C": [200, 300, 400], "forward": {"rev-vdW-DF2_zero_point_change_to_the_top_eV": -0.06, "rev-vdW-DF2_prefactor_over_the_top_at_300_°C_per_s": "2.7e+11", "log10_rate_constant_per_s": {"rev-vdW-DF2": [-22.5, -16.6, -12.4], "r²SCAN+rVV10": [-25.4, -19.0, -14.5], "optB88-vdW": [-22.4, -16.5, -12.4], "RPBE": [-28.7, -21.7, -16.8], "range": [6.3, 5.2, 4.4], "range_without_RPBE": [3.0, 2.5, 2.1]}}, "backward": {"rev-vdW-DF2_zero_point_change_to_the_top_eV": -0.02, "rev-vdW-DF2_prefactor_over_the_top_at_300_°C_per_s": "6.9e+12", "log10_rate_constant_per_s": {"rev-vdW-DF2": [-0.8, 1.6, 3.3], "r²SCAN+rVV10": [-2.7, 0.1, 2.0], "optB88-vdW": [0.0, 2.3, 3.9], "RPBE": [-3.7, -0.8, 1.3], "range": [3.7, 3.1, 2.6], "range_without_RPBE": [2.7, 2.2, 1.9]}}}, "in_rev-vdW-DF2": {"apart": {"CN*": "C to 1 Si", "C*": "C to 2 Rh and 2 Si", "N*": "N to 2 Rh and 2 Si"}, "along_the_path": {"before": {"eV_against_the_top_on_the_structures_mesh": -3.18, "parting_C1–N2_Å": 1.21, "bonded": "C to 1 Rh; N to 1 Si"}, "top": {"eV_against_the_top_on_the_structures_mesh": 0.0, "parting_C1–N2_Å": 2.2, "bonded": "C to 2 Rh; N to 1 Rh and 2 Si"}, "after": {"eV_against_the_top_on_the_structures_mesh": -0.04, "parting_C1–N2_Å": 2.58, "bonded": "C to 2 Rh; N to 1 Rh and 2 Si"}}, "at_the_top": {"bonds_to_the_slab_Å": {"C1–Rh(s)": [1.89, 1.9], "N2–Si(s)": [1.71, 1.85], "N2–Rh(s)": [2.13]}, "bader_charge_e": -1.91, "bader_charges_e": {"C1": -0.22, "N2": -1.7}, "work_function_eV": {"clean": 4.84, "with_it": 4.9}, "d_band_centre_of_the_bonded_atoms_when_clean_eV": -2.06, "largest_move_of_a_slab_atom_Å": 0.74, "wavenumbers_cm-1": "179i 267 338 476 605 716", "structure_Å": "C1 0.00 0.00 0.88; N2 -0.07 -2.10 0.24; Rh(s) 1.30 -0.14 -0.47; Rh(s) -1.28 0.77 -0.29; Si(s) -0.71 -1.44 -1.36; Rh(s) -1.02 -3.80 -0.61; Si(s) 1.41 -2.91 0.56"}}, "run_times": ["a search for a fragment's poses with the learned potential PET-MAD (98 atoms): 150 s on 16 vCPUs (AMD EPYC).", "a search for a step's saddles with the learned potential PET-MAD (98 atoms): 1,000 s on 16 vCPUs (Intel Xeon).", "rev-vdW-DF2 search for a saddle and its ends in our DFT code, with the learned potential PET-MAD choosing the steps, 2 runs (98 atoms): 723 to 1,476 s each on 16 vCPUs (AMD EPYC, Intel Xeon).", "rev-vdW-DF2 relaxation of a slab in our DFT code (96 atoms): 34 s on 16 vCPUs (AMD EPYC).", "rev-vdW-DF2 single point on a slab in our DFT code, with a search for lower electronic states, 3 runs (96 to 98 atoms): 20 to 302 s each on 16 vCPUs (AMD EPYC).", "r²SCAN+rVV10 single point on a slab in our DFT code, with a search for lower electronic states, 2 runs (96 to 98 atoms): 98 to 129 s each on 16 vCPUs (AMD EPYC).", "optB88-vdW single point on a slab in our DFT code, with a search for lower electronic states, 2 runs (96 to 98 atoms): 34 s each on 16 vCPUs (AMD EPYC).", "RPBE single point on a slab in our DFT code, with a search for lower electronic states, 2 runs (96 to 98 atoms): 19 to 56 s each on 16 vCPUs (AMD EPYC, Intel Xeon).", "searches for saddles and their ends with a learned potential, and not DFT (98 atoms): 20 s on one shared H100.", "rev-vdW-DF2 force constants of an adsorbate by finite differences in our DFT code (98 atoms): 205 s on 16 vCPUs (AMD EPYC)."]}